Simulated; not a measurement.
{"formula": "Cu2ZnSnS4", "space_group": "I-4", "property": "refractive index and optical absorption", "method": {"name": "r²SCAN by independent particles, moved to HSE06's gap, without excitons, local fields, phonons or spin–orbit coupling", "program": "dft", "known_error": "In our tests on 54 crystals with direct gaps over 1.2 eV, it missed the refractive index measured below the gap by 3% on average, while Abbe numbers were about a quarter too high, and absorption near the edge was often only half the measured."}, "notes": ["The onsets share the error of HSE06's gap. In our tests on 80 compounds of Cu or Ag, HSE06 missed the measured gap by 0.35 eV on average, and was usually too narrow.", "The remaining notes are on the crystal's structure and ground state.", "r²SCAN puts Cu's and Ag's filled d levels too high, so such a compound's gap is typically 0.6 to 1.1 eV too narrow, and can close."], "caution": "Some of these results are doubtful; see the notes after them.", "values": {"refractive_index_at_long_wavelengths": 2.79, "electronic_permittivity": 7.78, "refractive_index_at_589_nm": 3.14, "refractive_index_at_589_nm_by_polarisation": {"across c": 3.17, "along c": 3.07}, "birefringence_at_long_wavelengths": 0.026, "birefringence_at_589_nm": 0.094, "abbe_number": null, "onset_of_direct_absorption_at_1_per_μm_eV": 1.36, "onset_above_band_gap_eV": 0.05, "onset_of_direct_absorption_at_10_per_μm_eV": 2.21, "direct_absorption_at_589_nm_per_μm": 8.5, "efficiency_of_an_ideal_solar_cell_0.5_μm_thick_by_direct_absorption_percent": 31.9}, "measured": ["Measured: electronic permittivity 6.95 (Sellmeier extrapolation to infinite wavelength, spectroscopic ellipsometry).", "Measured: electronic permittivity 7.2 (room-temperature ellipsometry).", "Measured: refractive index 2.817 (at 590.4 nm, 300 K, spectroscopic ellipsometry).", "Measured: refractive index 1.912 (at 193.7 nm, 300 K, spectroscopic ellipsometry).", "Measured: refractive index 2.715 (at 400 nm, 300 K, spectroscopic ellipsometry)."], "structure": {"cell": {"a": 5.414, "c": 10.821}, "sites": [["Cu", "2a", 0, 0, 0], ["Cu", "2c", 0, 0.5, 0.25], ["Zn", "2b", 0, 0, 0.5], ["Sn", "2d", 0, 0.5, 0.75], ["S", "8g", 0.2423, 0.2642, 0.3791]], "relaxed_in": "r²SCAN", "starting_structure": "a measured one from the Crystallography Open Database"}, "ground_state": {"method": "r²SCAN", "program": "dft", "energy_above_hull_meV_per_atom": 2, "magnetic_order": "none"}, "notes_on_the_results": {"notes": ["Every transition is moved up by 0.84 eV, which makes the least direct gap 1.31 eV, as in HSE06. That is also its band gap.", "The transition across r²SCAN's least direct gap, at Γ, is allowed: its Kane energy 2|p|²/m is 1.2 eV, as a mean over polarisations (0.00 across c and 3.5 along c). Another strong transition lies only 0.07 eV higher, and isn't counted.", "The polarisations' onsets lie close together: their spread, from where one reaches 1 per μm to where all do, is 0.07 eV.", "Up to 8 eV, the mean ε₂, smoothed, has peaks of 6.7 at 2.6 eV and 8.4 at 5.6 eV.", "Light of 589 nm lies above the direct gap, so the index there is the real part of a complex one, which we haven't tested and which can change fast with the wavelength. The mean index rises by 0.0070 from 656 to 486 nm, for an Abbe number of 303.9, which doesn't count, since the crystal absorbs at or near those wavelengths.", "Sunlight (AM1.5G) offers 35.6 mA/cm² above the band gap of 1.31 eV, of which a film 500 nm thick on a mirror, with no reflection at its front, absorbs 34.1. With only the radiative loss of a perfect absorber with that gap, a film's efficiency would be 31.9%. That is as uncertain as the absorption near the edge.", "The shift exceeds the gap that it corrects, so the strength of the absorption near the edge is uncertain."]}, "run_times": {"this_property": ["HSE06 single point with band energies (8 atoms, 5×5×5 k-mesh, bands at 1 k-point): 51 s on 16 vCPUs (Intel Xeon).", "r²SCAN single point with independent-particle optics, 2 runs (8 atoms, 200 k-points): 17 s (1 k-point for the optics, 11 empty bands) and 6.9 min (32 empty bands) on 4 vCPUs (AMD EPYC).", "Together these used 42 vCPU-minutes."]}}